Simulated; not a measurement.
{"formula": "CoNi2InN", "space_group": "P4/mmm", "property": "magnetocrystalline anisotropy and orbital moments", "method": {"name": "r²SCAN with spin–orbit coupling, in the projected form, by second variation, summed by tetrahedra", "program": "dft", "known_error": "On 20 ferromagnetic metals in our tests, given their measured structures and orders, it had the measured easy direction for 16 and the anisotropy constant within a factor of two for 10, but another order can reverse its sign. r²SCAN has no unique form for spins that can tilt. On 60 random magnets with small cells, in the DFT code but with smearing, older PAW data and coarser k-meshes, the spin–orbit part in its multicollinear form, which we trust less, differed from the projected form's by a median of 21%, and had the other sign for 6. In the projected form, second variation came within 10% of self-consistent runs for 56 of the 58 of those that had both."}, "notes": ["The anisotropy is for 0 K, and includes the dipolar energy. We haven't tested the orbital moments against measurements.", "The remaining notes are on the crystal's structure and ground state.", "r²SCAN can give a metal moments that are too large, or that the real one lacks, and can choose the wrong order.", "r²SCAN puts the magnetic metals Cr, Fe and Co too low in energy beside many of their compounds, so this crystal's energy above the hull may be too high."], "caution": "The crystal's structure or ground state is in some doubt; see the notes after the results.", "structure": {"cell": {"a": 3.876, "c": 3.76}, "sites": [["Co", "1a", 0, 0, 0], ["Ni", "2e", 0, 0.5, 0.5], ["In", "1c", 0.5, 0.5, 0], ["N", "1b", 0, 0, 0.5]], "relaxed_in": "r²SCAN", "starting_structure": "a calculated one from the Alexandria database"}, "values": {"anisotropy_constant_MJ_per_m3": -0.19, "anisotropy_energy_meV_per_magnetic_atom": -0.069, "easy_plane_at_right_angles_to": "c", "direction_is_clear_of_the_k_point_error": true, "field_that_turns_it_out_of_the_plane_T": 1.8, "spin_magnetisation_T": 0.28, "orbital_moments_μB": {"spins along c": {"Co": 0.055, "Ni": -0.005, "N": 0.001}, "spins along a": {"Co": 0.036, "Ni": -0.001, "N": 0.005}}}, "ground_state": {"method": "r²SCAN", "program": "dft", "energy_above_hull_meV_per_atom": 42, "magnetic_order": "ferromagnetic", "kind_of_order_is_decided_in_this_method": false}, "notes_on_the_results": {"notes": ["Spin–orbit coupling is added to the collinear state by second variation. In r²SCAN the spin moments within atomic spheres are Co 1.17, Ni 0.05, N 0.10 μB.", "The spins lie in the plane at right angles to c. Along c they cost 0.069 meV per magnetic atom more, so K = −0.195 MJ/m³, to within about 0.080 from the k-points and how they are summed.", "In meV per magnetic atom, the energy along a less that along c is made of −0.133 from spin–orbit coupling in second variation with smearing, +0.057 from removing the smearing and +0.008 from the dipolar fields between the atoms (without a sample's shape). Half the change in each element's spin–orbit energy is Co +0.015, Ni −0.139, In +0.034, N −0.007. That splits what two elements cause together equally between them, and would add up to the first part if second order were exact.", "Orbital moments are means over a site's atoms, projected on orthogonalised (Löwdin) atomic orbitals, in second variation, and positive where parallel to the atom's spin.", "As a magnet it has no easy axis, and so no magnetic hardness.", "The dipolar part is summed over the spin density of the run without spin–orbit coupling. It leaves out each atom's field on itself, taking an atom to be all the points that lie nearest to it. With touching spheres as the atoms, it would be +0.007 meV per magnetic atom, in place of +0.008.", "In its projected form, r²SCAN sees the spin density only along the direction that is being tested, so a tilt of the spins away from that direction has no exchange field.", "The finest k-mesh has 18,522 points. The directions' energies are summed on it by tetrahedra, which have no smearing but converge more slowly with the k-mesh. The density, the spin and orbital moments and the elements' shares have a Gaussian smearing of 0.1 eV. The PAW data and the cutoff, of 561 eV, are the defaults of the DFT code.", "The remaining notes are on the crystal's structure and ground state.", "The magnetic order is undecided, since the lowest states are too close to rank with confidence."]}, "run_times": {"this_property": ["r²SCAN single point (5 atoms, 686 k-points, spin-polarised): 14 s on 4 vCPUs (Intel Xeon).", "NumPy and SciPy, dipolar sum over the spin density: 3 s on 4 vCPUs (Intel Xeon).", "r²SCAN single point with force-theorem magnetic anisotropy, continued from the converged state, 2 runs (5 atoms, 686 k-points, spin-polarised): 85 s (5,488-point k-mesh for the non-self-consistent bands) and 3.1 min (18,522-point k-mesh for the non-self-consistent bands) on 4 vCPUs (Intel Xeon).", "Together these used 19 vCPU-minutes."]}}